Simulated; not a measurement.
{"formula": "Cu2MgSiSe4", "space_group": "I-42m", "property": "band gap under pressure", "method": {"name": "r²SCAN, from cells of slightly less and more volume with the shape and atoms relaxed, at 0 K", "program": "dft", "known_error": "In our tests of r²SCAN on nine mostly stiff crystals without moments, the gap's dE/d ln V was on average 1.0 eV from the measured one and its dE/dP 7 meV per GPa, though a soft crystal's error per GPa can be many times that."}, "notes": ["The remaining notes are on the crystal's structure and ground state.", "r²SCAN puts Cu's and Ag's filled d levels too high, so such a compound's gap is typically 0.6 to 1.1 eV too narrow, and can close."], "structure": {"cell": {"a": 5.681, "c": 10.869}, "sites": [["Cu", "4d", 0, 0.5, 0.25], ["Mg", "2a", 0, 0, 0], ["Si", "2b", 0, 0, 0.5], ["Se", "8i", 0.228, 0.228, 0.3718]], "relaxed_in": "r²SCAN", "starting_structure": "a calculated one from the Open Quantum Materials Database"}, "values": {"gap_slope_with_pressure_meV_per_GPa": 71.3, "gap_slope_with_log_volume_eV": -4.73, "least_direct_gap_slope_with_log_volume_eV": -4.73, "hydrostatic_bulk_modulus_GPa": 66.4}, "ground_state": {"method": "r²SCAN", "program": "dft", "energy_above_hull_meV_per_atom": 15, "band_gap_eV": 1.24, "magnetic_order": "none"}, "notes_on_the_results": {"notes": ["With 2% less and more volume (steps of 0.02 in ln V), and the shape and atoms relaxed, the pressure changes by +1.39 and −1.27 GPa, which is a bulk modulus of 66.4 GPa. Each 1% of volume changes a by 0.30% and c by 0.41%.", "The r²SCAN gap changes by +96 meV when squeezed and by −94 meV when stretched, so dE/d ln V is −4.73 eV and dE/dP is 71.3 meV per GPa.", "The gap stays direct, so the least direct gap has nearly the same slope."]}, "run_times": {"this_property": ["r²SCAN relaxation in a fixed cell, 5 runs (8 atoms, 245 k-points): from 14 s (1 step) to 23 s (3 steps) on 4 vCPUs (AMD EPYC), summing to 99 s.", "r²SCAN single point with band energies, 3 runs (8 atoms, 75 k-points, bands at 37 k-points): 12 to 15 s each on 4 vCPUs (AMD EPYC), summing to 40 s.", "Together these used 9.3 vCPU-minutes."]}}